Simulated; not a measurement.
{"formula": "Ir4Si5", "space_group": "P2_1/m", "property": "plasma frequency and Fermi velocity", "method": {"name": "r²SCAN", "program": "The DFT code and BoltzTraP2 26.3.1", "known_error": "In our tests on 28 metals, its plasma frequencies missed the measured ones by 13% in the median and were mostly too high, most of all in the magnets Fe and FeSn, at 1.7 and 2.6 times the measured."}, "notes": ["BoltzTraP2 interpolated the bands from 593 irreducible k-points. The sums over the Fermi surface are at 300 K, without spin–orbit coupling. The plasma frequency is Drude's, unscreened. All electrons are taken to have one mean free path λ, which isn't calculated. Correlations that make electrons heavier are left out."], "caution": "The crystal's structure or ground state is in some doubt; see the notes after the results.", "values": {"plasma_frequency_eV": 3.53, "rms_fermi_velocity_1e5_m_per_s": 7.1, "resistivity_times_mean_free_path_1e-16_ohm_m2": 29.1, "lowest_plasma_frequency_eV": 2.1, "highest_plasma_frequency_eV": 5.06, "resistivity_times_mean_free_path_along_best_axis_1e-16_ohm_m2": 14.6, "resistivity_times_mean_free_path_along_worst_axis_1e-16_ohm_m2": 74.9}, "structure": {"cell": {"a": 5.912, "b": 3.622, "c": 12.376, "beta": 100.15}, "sites": [["Ir", "2e", 0.1043, 0.25, 0.2733], ["Ir", "2e", 0.2178, 0.25, 0.0489], ["Ir", "2e", 0.2948, 0.25, 0.7305], ["Ir", "2e", 0.2995, 0.25, 0.5008], ["Si", "2e", 0.0298, 0.25, 0.8583], ["Si", "2e", 0.4677, 0.25, 0.2246], ["Si", "2e", 0.4944, 0.25, 0.922], ["Si", "2e", 0.6438, 0.25, 0.6372], ["Si", "2e", 0.8917, 0.25, 0.4256]], "relaxed_in": "r²SCAN", "starting_structure": "a calculated one from the Materials Project"}, "ground_state": {"method": "r²SCAN", "program": "dft", "energy_above_hull_meV_per_atom": 0, "magnetic_order": "none"}, "notes_on_the_results": {"notes": ["The plasma frequency is 5.06 eV along b, 2.71 normal to the bc plane and 2.10 along c, with a root mean square of 3.53.", "The resistivity times λ is 14.6 × 10⁻¹⁶ Ω m² along b, 47.0 at 3° from the normal to the bc plane and 74.9 at 3° from c, with a harmonic mean of 29.1.", "The remaining notes are on the crystal's structure and ground state.", "Learned potentials relaxed some other structures of this formula and put them higher, and DFT didn't calculate them, so one may still be lower."]}, "run_times": {"this_property": ["r²SCAN single point with band energies, 5 runs (18 atoms, 168 k-points): from 11 s (bands at 86 k-points) to 36 s (bands at 593 k-points) on 16 vCPUs (AMD EPYC), summing to 2.0 min.", "BoltzTraP2, band interpolation and Boltzmann transport, 3 runs (18 atoms, 5 bands): from 5 s (86 irreducible k-points) to 6 s (593 irreducible k-points) on 4 vCPUs (Intel Xeon), summing to 16 s.", "Together these used 33 vCPU-minutes."]}}